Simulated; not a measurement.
{"material": "amorphous SiO₂/largely crystalline HfO₂ with an oxide layer of Al, at 3.6×10¹⁴ cations/cm²", "family": "thinner and thicker dipole layers between amorphous silica and largely crystalline hafnia", "design": {"dopant": "Al", "codopant": null, "share": 50, "cations": 4}, "added_cations_1e14_per_cm2": {"Al": 3.63}, "method": "Learned potentials made this structure. NEP89 quenched the two films, and PET-MAD relaxed them, and then, with every mass set to 25 u, melted the middle of the stack at 5000 K, held it at 3200 K for 4.5 ps, cooled it to 1400 K in 9 ps and then to 100 K, and relaxed it. r²SCAN at 500 eV (PAW, Γ point, dipole correction) then relaxed it for up to 12 steps, towards 0.12 eV/Å. Atoms tagged 0 stayed where the potentials put them, and those tagged 2 moved as one body. The undoped stacks' and crystalline oxides' values were calculated beforehand in the DFT code, with the same PAW files. A threshold shift is the vacuum step of a blank, which is the same stack with a layer of HfO₂, less this stack's. The blank's layer has as many cations as this one. What HSE06 adds to the blank is taken from a blank with eight. No cell was tested for whether bonds still join the silica to the hafnia.", "check_against_measurements": "At this dose the method failed its check. With La, Al and Y, mean shifts from the blank were 0.165 V off, where predicting no shift gives 0.166, though the three came out in the measured order. From the stack with no layer, which wasn't the check's zero, they were 0.05 V off. The measured values were interpolated or scaled from other doses, and the other elements and quantities are unchecked at this one. Measured with Al alone, in other stacks: +40 mV for each 10¹⁴/cm² (Suarez-Segovia et al., IEEE Electron Device Letters), and +0.12 V for 0.56 nm of its oxide (Zheng et al., IEEE Transactions on Electron Devices, 2022).", "limits": "There is no silicon channel, gate metal or fixed charge, and the layer was put at the interface by hand. The potentials have no explicit long-range electrostatics. PET-MAD's energies favour large dipoles more than r²SCAN's do, so it probably exaggerates differences between layers. The slab's free faces can set its gap. The melt's height is fixed by an assumed volume for each oxide, which the added thickness mostly repeats.", "note": "This is one small glass. Its step scatters from glass to glass by 0.6 to 1.2 V, depending on the layer, so only the mean of many is a prediction. A state's shares are as the DFT code divides it among the atoms, and another division would give other shares.", "zero_of_the_shifts": "The blank only adds HfO₂ to HfO₂, which should shift nothing, yet its vacuum step lies 0.21 ± 0.05 V from that of the stack with no layer, for an unknown cause. So the zero of these shifts is unsure by about that much, and those from the blank were mostly more negative than the measured ones.", "threshold_shift_of_all_cells_V": {"mean": 0.254, "standard_error": 0.081, "cells": 128, "mean_from_the_stack_with_no_layer": 0.468}, "r2SCAN": {"vacuum_step_hafnia_less_silica_eV": -0.33, "slab_gap_eV": 4.214, "highest_filled_state_shares": {"O": 0.94, "Si": 0.0, "Hf": 0.06, "Al": 0.0}, "lowest_empty_state_shares": {"O": 0.68, "Si": 0.28, "Hf": 0.02, "Al": 0.01}, "threshold_shift_V": -1.341, "largest_force_left_eV_per_angstrom": 0.05, "dopants": {"Al": {"effective_coordination_number": 4.6, "oxygen_bond_angstrom": 1.825, "share_of_its_oxygens_on_Si": 0.41, "share_of_its_oxygens_on_Hf": 0.71}}, "Si_O_Si_bridges": 41, "oxygens_on_one_Si": 13, "O_O_bonds": 0}, "structure_from_the_learned_potentials": {"cell_angstrom": [10.5, 10.5, 28.0], "elements": "O Si O O O O O O O O O O O Si Si Si O O Si Si O O O O Si Si O Si Si O Si O Si O O O O Si O Si Si O O O Si O O O O O Si O O O O O O O Si O Si O Si O O Si Si Si Si O O O Hf O O Hf Hf O O O O O O O O O O O O Hf O O O Hf O Hf O O O O O O Hf O Hf O O Hf Hf Hf O O Hf O O O Hf Hf O O O O Hf O Hf Hf O Hf O Hf O Hf O O Hf Hf O O O Hf O O O Hf O Al Al O O O O O Al Al", "tags": "0110011100010000110011011111000110010011100000101001011000011110001100111112112222211121222111121121222111221121222211221121212211222112221112121111111111", "positions_angstrom": [[9.02, 7.674, 6.329], [8.506, 9.208, 12.455], [3.203, 7.191, 10.847], [6.569, 7.898, 8.939], [5.704, 0.952, 7.98], [3.829, 7.391, 15.426], [9.404, 10.486, 12.753], [2.485, 1.872, 9.786], [7.184, 9.766, 6.391], [5.627, 4.313, 5.763], [6.888, 3.154, 7.647], [0.919, 2.945, 11.611], [9.786, 10.264, 6.288], [10.114, 6.482, 6.667], [3.222, 9.884, 6.609], [6.782, 3.162, 6.019], [2.112, 5.876, 16.862], [8.881, 2.78, 12.588], [4.653, 4.762, 7.028], [9.652, 3.538, 6.303], [5.629, 6.209, 10.649], [0.897, 7.26, 10.83], [3.261, 10.345, 8.161], [5.739, 2.776, 10.029], [8.044, 7.045, 14.537], [1.978, 6.314, 10.023], [1.99, 9.75, 10.413], [3.041, 7.16, 16.868], [9.175, 4.836, 8.925], [6.327, 1.685, 5.529], [5.993, 0.391, 6.456], [8.788, 7.99, 13.459], [1.966, 8.422, 11.346], [0.166, 2.249, 6.162], [3.303, 5.57, 6.604], [10.249, 4.84, 13.075], [5.41, 5.811, 7.994], [2.508, 6.942, 7.021], [4.977, 8.849, 11.235], [5.142, 2.651, 11.554], [7.659, 8.973, 9.598], [2.224, 7.022, 8.613], [3.272, 8.268, 6.528], [9.987, 6.098, 8.259], [8.67, 9.215, 6.819], [1.891, 0.118, 5.988], [8.475, 8.544, 10.949], [4.352, 3.371, 7.865], [5.136, 1.02, 11.803], [10.084, 5.055, 5.856], [0.534, 0.724, 6.691], [9.659, 4.378, 10.41], [1.067, 7.062, 6.309], [2.259, 8.565, 12.885], [5.93, 3.469, 12.662], [8.748, 9.251, 8.441], [8.274, 3.358, 5.447], [9.363, 3.619, 7.886], [5.638, 2.512, 8.453], [3.62, 3.241, 11.594], [5.907, 10.154, 11.505], [4.632, 6.964, 13.028], [10.003, 3.746, 11.899], [4.597, 10.316, 5.889], [0.81, 0.624, 8.32], [6.348, 6.304, 9.194], [2.254, 3.171, 10.757], [4.756, 7.26, 11.485], [2.168, 0.381, 9.21], [7.698, 5.417, 9.189], [6.819, 10.262, 10.154], [2.102, 4.717, 10.074], [1.782, 4.679, 18.352], [9.044, 6.524, 15.696], [7.673, 8.734, 18.922], [2.016, 0.834, 22.12], [5.887, 4.269, 14.516], [4.238, 3.336, 15.061], [3.765, 7.233, 22.552], [3.765, 10.04, 22.492], [7.264, 10.042, 22.5], [7.267, 1.983, 22.551], [3.766, 4.791, 22.498], [6.737, 7.881, 15.046], [10.105, 2.281, 14.81], [0.474, 0.669, 17.838], [9.006, 4.837, 20.544], [5.456, 1.0, 16.261], [9.015, 7.558, 20.736], [9.015, 0.836, 22.122], [5.514, 10.085, 20.539], [5.868, 5.55, 16.163], [10.408, 6.057, 18.49], [6.174, 9.984, 15.05], [4.549, 9.728, 14.062], [2.016, 6.085, 22.125], [9.891, 4.232, 16.557], [7.557, 5.599, 13.908], [9.005, 10.086, 20.538], [7.634, 6.09, 18.112], [7.264, 4.793, 22.506], [5.515, 4.837, 20.543], [5.517, 0.836, 22.124], [6.973, 0.74, 18.245], [5.767, 4.952, 18.254], [3.759, 9.024, 19.021], [3.766, 1.981, 22.55], [0.267, 3.422, 21.024], [0.146, 2.312, 16.715], [9.154, 4.411, 14.698], [2.013, 4.833, 20.542], [6.923, 9.737, 12.745], [3.768, 8.671, 21.021], [2.017, 2.306, 20.733], [5.516, 7.558, 20.739], [2.013, 10.082, 20.537], [3.977, 2.539, 16.838], [9.094, 7.591, 17.89], [0.264, 10.04, 22.49], [0.267, 7.233, 22.55], [5.594, 8.991, 16.817], [3.463, 0.819, 17.933], [0.266, 8.67, 21.02], [7.69, 0.829, 14.903], [7.266, 3.426, 21.027], [9.025, 4.562, 18.422], [7.267, 7.234, 22.553], [3.767, 3.422, 21.024], [0.239, 3.43, 18.897], [5.212, 10.265, 18.281], [0.268, 1.982, 22.549], [9.014, 6.087, 22.127], [5.518, 2.308, 20.738], [7.277, 3.758, 19.021], [8.878, 10.498, 18.373], [5.517, 6.086, 22.128], [9.016, 2.31, 20.736], [0.265, 4.791, 22.495], [5.815, 3.19, 17.28], [1.922, 9.855, 18.424], [3.775, 3.985, 18.635], [2.016, 7.556, 20.735], [0.099, 8.842, 18.932], [7.265, 8.675, 21.024], [2.155, 8.486, 17.04], [7.092, 1.944, 16.629], [3.694, 8.244, 13.876], [9.006, 9.282, 16.835], [4.405, 6.767, 17.753], [8.77, 1.969, 17.374], [7.454, 3.326, 15.284], [1.995, 3.13, 16.961], [5.499, 7.274, 16.285], [8.97, 1.388, 13.743]]}, "structure_after_r2SCAN": {"cell_angstrom": [10.5, 10.5, 28.0], "elements": "O Si O O O O O O O O O O O Si Si Si O O Si Si O O O O Si Si O Si Si O Si O Si O O O O Si O Si Si O O O Si O O O O O Si O O O O O O O Si O Si O Si O O Si Si Si Si O O O Hf O O Hf Hf O O O O O O O O O O O O Hf O O O Hf O Hf O O O O O O Hf O Hf O O Hf Hf Hf O O Hf O O O Hf Hf O O O O Hf O Hf Hf O Hf O Hf O Hf O O Hf Hf O O O Hf O O O Hf O Al Al O O O O O Al Al", "tags": "0110011100010000110011011111000110010011100000101001011000011110001100111112112222211121222111121121222111221121222211221121212211222112221112121111111111", "positions_angstrom": [[9.02, 7.674, 6.329], [8.563, 9.188, 12.39], [3.216, 7.219, 10.822], [6.569, 7.898, 8.939], [5.704, 0.952, 7.98], [3.924, 7.411, 15.343], [9.479, 10.459, 12.64], [2.548, 1.866, 9.752], [7.184, 9.766, 6.391], [5.627, 4.313, 5.763], [6.888, 3.154, 7.647], [0.953, 2.892, 11.531], [9.786, 10.264, 6.288], [10.114, 6.482, 6.667], [3.222, 9.884, 6.609], [6.782, 3.162, 6.019], [2.195, 5.878, 16.711], [8.933, 2.744, 12.489], [4.653, 4.762, 7.028], [9.652, 3.538, 6.303], [5.619, 6.201, 10.632], [0.915, 7.253, 10.834], [3.261, 10.345, 8.161], [5.754, 2.78, 10.017], [8.104, 7.023, 14.438], [1.999, 6.312, 10.026], [1.977, 9.753, 10.4], [3.123, 7.163, 16.763], [9.175, 4.836, 8.925], [6.327, 1.685, 5.529], [5.993, 0.391, 6.456], [8.875, 7.977, 13.387], [1.973, 8.429, 11.336], [0.166, 2.249, 6.162], [3.303, 5.57, 6.604], [10.352, 4.806, 12.991], [5.41, 5.811, 7.994], [2.508, 6.942, 7.021], [5.0, 8.87, 11.18], [5.18, 2.656, 11.546], [7.66, 8.966, 9.586], [2.224, 7.022, 8.613], [3.272, 8.268, 6.528], [9.987, 6.098, 8.259], [8.67, 9.215, 6.819], [1.891, 0.118, 5.988], [8.482, 8.491, 10.905], [4.352, 3.371, 7.865], [5.187, 1.029, 11.794], [10.084, 5.055, 5.856], [0.534, 0.724, 6.691], [9.706, 4.384, 10.378], [1.067, 7.062, 6.309], [2.289, 8.594, 12.865], [6.006, 3.49, 12.6], [8.748, 9.251, 8.441], [8.274, 3.358, 5.447], [9.363, 3.619, 7.886], [5.638, 2.512, 8.453], [3.653, 3.229, 11.586], [5.942, 10.158, 11.482], [4.659, 6.99, 12.982], [10.06, 3.71, 11.836], [4.597, 10.316, 5.889], [0.81, 0.624, 8.32], [6.348, 6.304, 9.194], [2.305, 3.16, 10.728], [4.772, 7.288, 11.448], [2.168, 0.381, 9.21], [7.698, 5.417, 9.189], [6.855, 10.273, 10.132], [2.146, 4.719, 10.064], [1.895, 4.669, 18.195], [9.105, 6.518, 15.602], [7.782, 8.745, 18.774], [2.132, 0.836, 21.963], [5.972, 4.234, 14.481], [4.31, 3.304, 14.928], [3.881, 7.235, 22.394], [3.881, 10.042, 22.335], [7.38, 10.044, 22.343], [7.383, 1.985, 22.393], [3.881, 4.793, 22.34], [6.8, 7.866, 14.917], [10.222, 2.245, 14.674], [0.587, 0.669, 17.69], [9.121, 4.839, 20.387], [5.555, 0.996, 16.146], [9.13, 7.56, 20.579], [9.13, 0.838, 21.965], [5.63, 10.087, 20.381], [5.95, 5.57, 16.046], [10.493, 6.066, 18.329], [6.278, 9.978, 14.955], [4.639, 9.741, 13.976], [2.132, 6.087, 21.967], [10.031, 4.228, 16.42], [7.641, 5.583, 13.798], [9.12, 10.088, 20.381], [7.721, 6.087, 17.978], [7.379, 4.795, 22.348], [5.63, 4.839, 20.386], [5.632, 0.838, 21.967], [7.095, 0.743, 18.09], [5.879, 4.947, 18.132], [3.869, 9.018, 18.859], [3.881, 1.983, 22.393], [0.382, 3.424, 20.867], [0.264, 2.299, 16.574], [9.244, 4.409, 14.608], [2.129, 4.835, 20.385], [6.984, 9.718, 12.69], [3.883, 8.673, 20.864], [2.132, 2.308, 20.575], [5.631, 7.56, 20.582], [2.129, 10.084, 20.38], [4.074, 2.53, 16.72], [9.184, 7.588, 17.739], [0.379, 10.042, 22.333], [0.382, 7.235, 22.393], [5.718, 8.985, 16.714], [3.562, 0.81, 17.793], [0.382, 8.672, 20.863], [7.793, 0.812, 14.792], [7.381, 3.428, 20.87], [9.131, 4.556, 18.281], [7.383, 7.236, 22.395], [3.882, 3.424, 20.867], [0.351, 3.43, 18.743], [5.327, 10.267, 18.164], [0.383, 1.984, 22.392], [9.13, 6.089, 21.97], [5.634, 2.31, 20.581], [7.384, 3.74, 18.858], [9.007, 10.499, 18.228], [5.632, 6.088, 21.971], [9.131, 2.312, 20.579], [0.38, 4.793, 22.338], [5.923, 3.215, 17.096], [2.03, 9.861, 18.278], [3.89, 3.964, 18.485], [2.131, 7.558, 20.577], [0.2, 8.852, 18.772], [7.381, 8.677, 20.867], [2.236, 8.493, 16.89], [7.205, 1.931, 16.531], [3.745, 8.282, 13.827], [9.095, 9.288, 16.682], [4.479, 6.756, 17.648], [8.895, 1.988, 17.249], [7.58, 3.308, 15.184], [2.104, 3.127, 16.814], [5.578, 7.282, 16.183], [9.061, 1.365, 13.642]]}, "run_times": ["melt and quench of 2 cells with the learned potential PET-MAD, 64 runs (154 atoms): 1,910 to 7,190 s each on 4 vCPUs (AMD EPYC, Intel Xeon).", "r²SCAN relaxation, 128 runs (154 atoms): 103 to 840 s each on 16 vCPUs (AMD EPYC, Intel Xeon).", "HSE06 single point, 4 runs (154 atoms): 361 to 595 s each on 16 vCPUs (AMD EPYC)."]}